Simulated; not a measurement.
{"material": "Pm-3m TiRu(110) on Pm-3m NdHg(110)", "family": "joints between two conductors", "design": {"substrate": "NdHg", "film": "TiRu", "fit": 1}, "method": "One abrupt interface between two stoichiometric slabs in vacuum, at 0 K, with the film strained to the substrate. Indices are on the axes of each space group's standard setting. Each crystal was relaxed beforehand in r²SCAN+rVV10 in VASP. The learned potential PET-MAD ranked its faces and endings, and with D3 chose the arrangement, and but for magnetic metals and some other magnets set the film's thinning and inner displacements and each slab's far face, which DFT holds as they are. r²SCAN+rVV10 in our DFT code (PAW, 480 eV, dipole correction) relaxed up to 6 Å on each side of the interface, and the same atoms of each slab alone, for up to three pairs of endings. The values are those of the pair with the highest work of separation less the cost of its two cuts, which is the potential's less what the bare slabs gain in DFT.", "check_against_measurements": {"summary": "The works were compared with published values for 30 pairs. The 6 pairs of solid elements, whose values rest on estimated surface energies, were 0.27 J/m² off (root mean square), but the 24 of a metal on a carbide, nitride or boride, mostly measured as liquid drops and then raised by 28% (the median by which the solid metals' calculated surface energies exceed their liquids' measured surface tensions), were 1.3 J/m² too high on average, and their differences hardly beat predicting none (1.15 against 1.26 J/m²). The work functions of 41 faces, nearly all of elements, were 0.31 eV off, and 0.11 eV too low on average. Works between other compounds, and the distance, are unchecked. About a fifth of the library was added after this comparison: most of its magnets, ordered alloys and semimetals, every crystal of over 24 atoms, and those with Pr, Nd or a noble gas.", "properties": {"work of separation": {"bar": "missed, with an error in a change of 1.18 J/m², against a bar of 0.45 and 1.44 for predicting no change", "least_change_taken_as_resolved": "1.45 J/m²"}, "contact potential": {"bar": "missed, with an error in a change of 0.41 eV, against a bar of 0.30 and 0.82 for predicting no change", "least_change_taken_as_resolved": "0.45 eV"}}}, "warnings": ["The 4f electrons of Nd are held in the core, as for a trivalent atom, by pslibrary's PAW files with an added f projector that was set by agreement with VASP.", "Nothing tests how far the two crystals would react in time, or whether this interface could be grown. Other faces, endings or oxygen contents can give very different values."], "substrate": {"formula": "NdHg", "space_group": "Pm-3m", "lattice_lengths_A": [3.8, 3.8, 3.8], "face": "(110)", "cells_in_the_ending": 1, "outer_planes_before_relaxing": "NdHg, NdHg at 2.7 Å", "on_the_relaxed_bare_face": "each element's outermost atom lies at a depth of 0.0 Å for Nd and 0.0 Å for Hg", "bare_work_function_eV": 3.48}, "film": {"formula": "TiRu", "space_group": "Pm-3m", "lattice_lengths_A": [3.064, 3.064, 3.064], "face": "(110)", "cells_in_the_ending": 1, "outer_planes_before_relaxing": "TiRu, TiRu at 2.2 Å", "on_the_relaxed_bare_face": "each element's outermost atom lies at a depth of 0.0 Å for Ti and 0.2 Å for Ru", "note": "The lattice lengths are the unstrained crystal's, and the bare levels the strained film's.", "bare_work_function_eV": 4.56}, "fit": "3 cells of TiRu(110) on 2 of NdHg(110), with [1-11] along [1-10], in 40.8 Å² and 56 atoms; the film is strained by +1.3% and +1.3% in the plane and −0.8% along its normal", "values": {"work_of_separation_J_per_m2": 2.87, "shortest_distance_across_A": 2.67, "contact_potential_eV": 1.09}, "standard_errors": {}, "definitions": {"work_of_separation_J_per_m2": "The energy to part the interface into two relaxed slabs, with the film still strained.", "shortest_distance_across_A": "The shortest distance between an atom of the substrate and one of the film.", "contact_potential_eV": "The film's work function less the substrate's, on the bare faces that join."}, "search": ["the learned potential PET-MAD, with D3's dispersion, relaxed 32 placings, and has a work of separation of 3.09 J/m² for this one", "NdHg ends, before relaxing and in one cell of its face, in NdHg, NdHg at 2.7 Å", "TiRu ends, before relaxing and in one cell of its face, in TiRu, TiRu at 2.2 Å", "the potential has no spin, and was given La in place of Nd"], "other_endings": [], "bonding": "shortest distance across 2.67 Å (Ru–Nd, the film's atom first); contacts within 1.17 times their covalent radii and 0.7 Å of both atoms' shortest: Ru–Nd 7.3 per nm² at 2.67–3.52 Å, Ru–Hg 4.9 per nm² at 2.82–2.84 Å, Ti–Hg 9.8 per nm² at 3.08–3.12 Å, Ti–Nd 4.9 per nm² at 3.16 Å", "structure": {"cell_A": [[0.0, 5.374, 0.0], [-7.6, 0.0, 0.0], [0.0, 0.0, 38.4]], "symbols": "Nd Hg Nd Hg Nd Hg Nd Hg Nd Hg Nd Hg Nd Hg Nd Hg Nd Hg Nd Hg Ti Ru Ti Ru Ti Ru Ti Ru Ti Ru Ti Ru Ti Ru Ti Ru Ti Ru Ti Ru Ti Ru Ti Ru Ti Ru Ti Ru Ti Ru Ti Ru Ti Ru Ti Ru", "substrate_atoms": 20, "positions_from_the_learned_potential_A": [[-3.8, 5.36, 6.88], [-1.9, 2.67, 7.13], [-3.8, 2.68, 9.86], [-1.89, 5.37, 9.58], [-3.8, 0.0, 12.59], [-1.9, 2.69, 12.59], [-3.81, 2.72, 15.65], [-1.97, 0.03, 15.26], [-3.8, 0.07, 18.41], [-1.82, 2.71, 18.31], [-0.0, 5.36, 6.88], [-5.7, 2.67, 7.13], [-7.6, 2.68, 9.86], [-5.69, 5.37, 9.58], [0.0, 0.0, 12.59], [-5.7, 2.69, 12.59], [-0.01, 2.72, 15.39], [-5.64, 0.05, 15.25], [-7.59, 0.07, 17.93], [-5.78, 2.8, 18.3], [-7.59, 2.76, 31.52], [-2.52, 1.86, 31.36], [-1.26, 0.97, 29.42], [-1.26, 3.66, 29.35], [-7.59, 2.76, 27.22], [-2.53, 1.86, 27.2], [-1.26, 0.97, 25.09], [-1.26, 3.66, 25.09], [-7.6, 2.76, 22.91], [-2.51, 1.88, 22.93], [-1.23, 1.01, 20.81], [-1.25, 3.73, 20.84], [-2.52, 4.55, 31.52], [-5.05, 3.65, 31.36], [-3.79, 2.76, 29.42], [-3.79, 0.07, 29.35], [-2.53, 4.55, 27.22], [-5.06, 3.66, 27.2], [-3.79, 2.76, 25.1], [-3.79, 0.07, 25.08], [-2.51, 4.55, 22.92], [-5.07, 3.63, 22.93], [-3.79, 2.76, 20.76], [-3.79, 0.07, 20.94], [-5.05, 0.97, 31.52], [-7.59, 0.07, 31.36], [-6.32, 4.55, 29.42], [-6.32, 1.86, 29.35], [-5.06, 0.97, 27.22], [-7.59, 0.07, 27.2], [-6.33, 4.55, 25.1], [-6.33, 1.86, 25.09], [-5.08, 0.98, 22.92], [-7.59, 0.07, 22.95], [-6.35, 4.51, 20.81], [-6.32, 1.78, 20.84]], "relaxed_positions_A": [[-3.8, 5.36, 6.88], [-1.9, 2.67, 7.13], [-3.8, 2.68, 9.86], [-1.89, 5.37, 9.58], [-3.8, 0.0, 12.59], [-1.9, 2.69, 12.59], [-3.8, 2.72, 15.49], [-1.94, 0.0, 15.18], [-3.81, 0.06, 18.11], [-1.88, 2.7, 18.11], [-0.0, 5.36, 6.88], [-5.7, 2.67, 7.13], [-7.6, 2.68, 9.86], [-5.69, 5.37, 9.58], [0.0, 0.0, 12.59], [-5.7, 2.69, 12.59], [-0.0, 2.71, 15.3], [-5.66, 0.05, 15.18], [-7.61, 0.05, 17.88], [-5.73, 2.79, 18.1], [-7.58, 2.76, 31.34], [-2.52, 1.86, 31.18], [-1.25, 0.97, 29.25], [-1.25, 3.65, 29.18], [-7.59, 2.76, 27.05], [-2.52, 1.86, 27.03], [-1.26, 0.97, 24.91], [-1.25, 3.66, 24.91], [-7.59, 2.76, 22.73], [-2.52, 1.88, 22.77], [-1.26, 1.0, 20.63], [-1.25, 3.74, 20.67], [-2.52, 4.55, 31.34], [-5.05, 3.65, 31.18], [-3.79, 2.76, 29.25], [-3.79, 0.07, 29.18], [-2.52, 4.55, 27.05], [-5.06, 3.65, 27.03], [-3.79, 2.76, 24.91], [-3.79, 0.07, 24.92], [-2.52, 4.53, 22.75], [-5.06, 3.64, 22.77], [-3.79, 2.76, 20.52], [-3.79, 0.07, 20.78], [-5.05, 0.97, 31.34], [-7.58, 0.07, 31.18], [-6.32, 4.55, 29.25], [-6.32, 1.86, 29.18], [-5.06, 0.97, 27.05], [-7.59, 0.07, 27.03], [-6.32, 4.55, 24.91], [-6.32, 1.86, 24.91], [-5.06, 0.98, 22.75], [-7.59, 0.07, 22.78], [-6.32, 4.52, 20.63], [-6.33, 1.77, 20.67]], "largest_force_eV_per_A": 0.028}, "run_times": ["structure search with the learned potential PET-MAD and D3 (56 atoms): 56 s on 16 vCPUs (Intel Xeon).", "r²SCAN+rVV10 relaxation of a slab in our DFT code, 3 runs (20 to 56 atoms): 24 to 138 s each on 16 vCPUs (AMD EPYC).", "r²SCAN+rVV10 single point of a slab in our DFT code, 3 runs (20 to 56 atoms): 16 to 85 s each on 16 vCPUs (AMD EPYC, Intel Xeon)."]}